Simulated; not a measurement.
{"series": "Responses to fields and strains: ZrO2 with 8 X on cation sites, in a cell of 32 formula units, stress-free", "what_changes": "the element X", "about": "These values are gathered from the members' own records, and the series may have further members that aren't given here. A pair of members is compared in the methods that have both. The methods disagree on it if two put it in opposite orders, each by more than any stated margin, and it's otherwise too close to tell if one is within that margin. Signs are counted likewise. A percentage is null where the mean size is within the margin. Agreement between methods doesn't show that they're right.", "quantities": [{"quantity": "the polar phase's mean static permittivity", "methods_and_checks": ["DFT, for one domain at 0 K, from structures that the learned potential PET-MAD proposed. Each functional has its own relaxations. Against measurements, the static permittivity of stress-free cells in r²SCAN+rVV10 had errors of −31 to +145% (8 values) in HfO2 and its alloys and −11 to +27% (6 values) in ZrO2 and its alloys."], "members": [{"member": "Ce", "note": "In every method the polar cell lies 29 to 35% of the way from the pure phase to the tetragonal phase, so its piezoelectric constants can be far from an undistorted one's.", "r²SCAN+rVV10": 35.9, "r²SCAN": 35.1, "PBEsol": 41.4, "HSE06": 33.3}, {"member": "Ti", "note": "In r²SCAN the polar cell lies 33% of the way from the pure phase to the monoclinic phase, so its piezoelectric constants can be far from an undistorted one's. In r²SCAN the polar cell would deform if it were wholly free, so its permittivity is only that of a held cell.", "r²SCAN+rVV10": 36.8, "PBEsol": 37.2, "LDA": 32.5}, {"member": "Sn", "r²SCAN+rVV10": 25.1, "r²SCAN": 26.3, "PBEsol": 26.6, "LDA": 24.4}, {"member": "Ge", "note": "No value in r²SCAN+rVV10. It relaxed to a structure nearer to the tetragonal phase."}]}, {"quantity": "the polar phase's e33, in C/m²", "methods_and_checks": ["DFT, for one domain at 0 K, from structures that the learned potential PET-MAD proposed. Each functional has its own relaxations. Signs are for an axis along the polarisation, as counted from the fluorite structure. This quantity wasn't checked against measurements in HfO2 or ZrO2."], "members": [{"member": "Ce", "note": "In every method the polar cell lies 29 to 35% of the way from the pure phase to the tetragonal phase, so its piezoelectric constants can be far from an undistorted one's.", "r²SCAN+rVV10": -0.94, "r²SCAN": -0.75, "PBEsol": 0.3, "HSE06": -0.56}, {"member": "Ti", "note": "In r²SCAN the polar cell lies 33% of the way from the pure phase to the monoclinic phase, so its piezoelectric constants can be far from an undistorted one's. In r²SCAN the polar cell would deform if it were wholly free.", "r²SCAN+rVV10": -4.01, "PBEsol": -2.66, "LDA": -2.2}, {"member": "Sn", "r²SCAN+rVV10": -3.11, "r²SCAN": -2.96, "PBEsol": -2.96, "LDA": -2.76}, {"member": "Ge", "note": "No value in r²SCAN+rVV10. It relaxed to a structure nearer to the tetragonal phase."}], "agreement": {"margin": 0.015, "all methods": {"on_each_member's_sign": {"agree": 2, "disagree": 1}, "on_each_pair's_order": {"agree": 2, "disagree": 1}}, "PBEsol against r²SCAN+rVV10": {"on_each_member's_sign": {"agree": 2, "disagree": 1}, "on_each_pair's_order": {"agree": 2, "disagree": 1}, "mean_difference": 0.913, "mean_absolute_difference_as_percent_of_the_mean_size": 34.0, "mean_absolute_difference_in_changes_between_members_as_percent_of_their_mean_size": 39.1}, "r²SCAN against r²SCAN+rVV10": {"on_each_member's_sign": {"agree": 2, "disagree": 0}, "on_each_pair's_order": {"agree": 1, "disagree": 0}, "mean_difference": 0.17, "mean_absolute_difference_as_percent_of_the_mean_size": 8.4, "mean_absolute_difference_in_changes_between_members_as_percent_of_their_mean_size": 1.8}, "LDA against r²SCAN+rVV10": {"on_each_member's_sign": {"agree": 2, "disagree": 0}, "on_each_pair's_order": {"agree": 0, "disagree": 1}, "mean_difference": 1.08, "mean_absolute_difference_as_percent_of_the_mean_size": 30.3, "mean_absolute_difference_in_changes_between_members_as_percent_of_their_mean_size": 162.2}}}, {"quantity": "the polar phase's d33 with its plane clamped, in pm/V", "methods_and_checks": ["DFT, for one domain at 0 K, from structures that the learned potential PET-MAD proposed. Each functional has its own relaxations. Signs are for an axis along the polarisation, as counted from the fluorite structure. This quantity wasn't checked against measurements in HfO2 or ZrO2."], "members": [{"member": "Ce", "note": "In every method the polar cell lies 29 to 35% of the way from the pure phase to the tetragonal phase, so its piezoelectric constants can be far from an undistorted one's.", "r²SCAN+rVV10": -2.52, "r²SCAN": -2.02, "PBEsol": 0.74, "HSE06": -1.43}, {"member": "Ti", "note": "In r²SCAN the polar cell lies 33% of the way from the pure phase to the monoclinic phase, so its piezoelectric constants can be far from an undistorted one's. In r²SCAN the polar cell would deform if it were wholly free. The polar phase's softest strain has a modulus of 20 GPa in r²SCAN+rVV10, 48 GPa in PBEsol and 75 GPa in LDA, so the constants d that involve it are uncertain.", "r²SCAN+rVV10": -12.82, "PBEsol": -8.23, "LDA": -6.12}, {"member": "Sn", "note": "Its own record lists a doubt. The polar phase's softest strain has a modulus of 48 GPa in r²SCAN+rVV10, 27 GPa in r²SCAN, 47 GPa in PBEsol and 68 GPa in LDA, so the constants d that involve it are uncertain.", "r²SCAN+rVV10": -9.59, "r²SCAN": -9.53, "PBEsol": -9.45, "LDA": -8.07}, {"member": "Ge", "note": "No value in r²SCAN+rVV10. It relaxed to a structure nearer to the tetragonal phase."}], "agreement": {"margin": 0.05, "all methods": {"on_each_member's_sign": {"agree": 2, "disagree": 1}, "on_each_pair's_order": {"agree": 2, "disagree": 1}}, "PBEsol against r²SCAN+rVV10": {"on_each_member's_sign": {"agree": 2, "disagree": 1}, "on_each_pair's_order": {"agree": 2, "disagree": 1}, "mean_difference": 2.66, "mean_absolute_difference_as_percent_of_the_mean_size": 32.0, "mean_absolute_difference_in_changes_between_members_as_percent_of_their_mean_size": 43.2}, "r²SCAN against r²SCAN+rVV10": {"on_each_member's_sign": {"agree": 2, "disagree": 0}, "on_each_pair's_order": {"agree": 1, "disagree": 0}, "mean_difference": 0.28, "mean_absolute_difference_as_percent_of_the_mean_size": 4.6, "mean_absolute_difference_in_changes_between_members_as_percent_of_their_mean_size": 6.2}, "LDA against r²SCAN+rVV10": {"on_each_member's_sign": {"agree": 2, "disagree": 0}, "on_each_pair's_order": {"agree": 0, "disagree": 1}, "mean_difference": 4.11, "mean_absolute_difference_as_percent_of_the_mean_size": 36.7, "mean_absolute_difference_in_changes_between_members_as_percent_of_their_mean_size": 160.4}}}, {"quantity": "the tetragonal phase's mean static permittivity", "methods_and_checks": ["DFT, for one domain at 0 K, from structures that the learned potential PET-MAD proposed. Each functional has its own relaxations. Against measurements, the static permittivity of stress-free cells in r²SCAN+rVV10 had errors of −31 to +145% (8 values) in HfO2 and its alloys and −11 to +27% (6 values) in ZrO2 and its alloys."], "members": [{"member": "Ce", "r²SCAN+rVV10": 44.3, "r²SCAN": 51.1, "PBEsol": 45.6, "LDA": 37.3, "HSE06": 49.9}, {"member": "Ti", "note": "No value in r²SCAN+rVV10. It relaxed to a structure nearer to the polar phase."}, {"member": "Sn", "note": "In r²SCAN+rVV10, r²SCAN and PBEsol the tetragonal cell has distorted with the cell's own period, and only 58 to 62% of the Hf and Zr that could have eight bonds keep them. That can halve its permittivity. The other methods are in a less distorted form. The tetragonal phase's ions don't respond linearly to fields of ±1 MV/cm in r²SCAN+rVV10, so its linear values may hold only for much smaller ones.", "r²SCAN+rVV10": 43.8, "r²SCAN": 48.5, "PBEsol": 50.9, "LDA": 57.2}, {"member": "Ge", "note": "In every method the tetragonal cell has distorted with the cell's own period, and only 54 to 67% of the Hf and Zr that could have eight bonds keep them. That can halve its permittivity.", "r²SCAN+rVV10": 30.2, "r²SCAN": 30.3, "PBEsol": 32.9, "LDA": 31.5, "HSE06": 30.2}], "agreement": {"margin": 0.4, "all methods": {"on_each_member's_sign": {"agree": 3, "disagree": 0}, "on_each_pair's_order": {"agree": 2, "disagree": 1}}, "r²SCAN against r²SCAN+rVV10": {"on_each_member's_sign": {"agree": 3, "disagree": 0}, "on_each_pair's_order": {"agree": 3, "disagree": 0}, "mean_difference": 3.87, "mean_absolute_difference_as_percent_of_the_mean_size": 9.8, "mean_absolute_difference_in_changes_between_members_as_percent_of_their_mean_size": 47.5}, "PBEsol against r²SCAN+rVV10": {"on_each_member's_sign": {"agree": 3, "disagree": 0}, "on_each_pair's_order": {"agree": 2, "disagree": 1}, "mean_difference": 3.7, "mean_absolute_difference_as_percent_of_the_mean_size": 9.4, "mean_absolute_difference_in_changes_between_members_as_percent_of_their_mean_size": 41.1}, "LDA against r²SCAN+rVV10": {"on_each_member's_sign": {"agree": 3, "disagree": 0}, "on_each_pair's_order": {"agree": 2, "disagree": 1}, "mean_difference": 2.57, "mean_absolute_difference_as_percent_of_the_mean_size": 18.3, "mean_absolute_difference_in_changes_between_members_as_percent_of_their_mean_size": 144.7}, "HSE06 against r²SCAN+rVV10": {"on_each_member's_sign": {"agree": 2, "disagree": 0}, "on_each_pair's_order": {"agree": 1, "disagree": 0}, "mean_difference": 2.8, "mean_absolute_difference_as_percent_of_the_mean_size": 7.5, "mean_absolute_difference_in_changes_between_members_as_percent_of_their_mean_size": 39.7}}}, {"quantity": "the monoclinic phase's mean static permittivity", "methods_and_checks": ["DFT, for one domain at 0 K, from structures that the learned potential PET-MAD proposed. Each functional has its own relaxations. Against measurements, the static permittivity of stress-free cells in r²SCAN+rVV10 had errors of −31 to +145% (8 values) in HfO2 and its alloys and −11 to +27% (6 values) in ZrO2 and its alloys."], "members": [{"member": "Ce", "note": "No value in r²SCAN+rVV10. It distorted past our own limits for counting it as that phase."}, {"member": "Ti", "r²SCAN+rVV10": 24.5, "r²SCAN": 25.1, "PBEsol": 24.6, "LDA": 23.3, "HSE06": 23.2}, {"member": "Sn", "r²SCAN+rVV10": 19.9, "r²SCAN": 20.2, "PBEsol": 21.0, "LDA": 19.9, "HSE06": 19.7}, {"member": "Ge", "note": "In every method the monoclinic cell lies 28 to 35% of the way from the pure phase to the polar phase, so its permittivity can be far from an undistorted one's.", "r²SCAN+rVV10": 22.7, "r²SCAN": 22.1, "PBEsol": 23.6, "LDA": 22.3, "HSE06": 20.6}], "agreement": {"margin": 0.2, "all methods": {"on_each_member's_sign": {"agree": 3, "disagree": 0}, "on_each_pair's_order": {"agree": 3, "disagree": 0}}, "r²SCAN against r²SCAN+rVV10": {"on_each_member's_sign": {"agree": 3, "disagree": 0}, "on_each_pair's_order": {"agree": 3, "disagree": 0}, "mean_difference": 0.1, "mean_absolute_difference_as_percent_of_the_mean_size": 2.2, "mean_absolute_difference_in_changes_between_members_as_percent_of_their_mean_size": 26.1}, "PBEsol against r²SCAN+rVV10": {"on_each_member's_sign": {"agree": 3, "disagree": 0}, "on_each_pair's_order": {"agree": 3, "disagree": 0}, "mean_difference": 0.7, "mean_absolute_difference_as_percent_of_the_mean_size": 3.1, "mean_absolute_difference_in_changes_between_members_as_percent_of_their_mean_size": 21.7}, "LDA against r²SCAN+rVV10": {"on_each_member's_sign": {"agree": 3, "disagree": 0}, "on_each_pair's_order": {"agree": 3, "disagree": 0}, "mean_difference": -0.533, "mean_absolute_difference_as_percent_of_the_mean_size": 2.4, "mean_absolute_difference_in_changes_between_members_as_percent_of_their_mean_size": 26.1}, "HSE06 against r²SCAN+rVV10": {"on_each_member's_sign": {"agree": 3, "disagree": 0}, "on_each_pair's_order": {"agree": 3, "disagree": 0}, "mean_difference": -1.2, "mean_absolute_difference_as_percent_of_the_mean_size": 5.4, "mean_absolute_difference_in_changes_between_members_as_percent_of_their_mean_size": 41.3}}}]}